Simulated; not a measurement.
{"reaction": "[BMe2(OH)]2 → 2 BMe2(OH)", "what": "Splitting the dimer of hydroxydimethylborane, in the gas", "ligands": {"Me": "methyl", "OH": "hydroxo"}, "about": "Each species is calculated as one uncharged molecule in vacuum, in its lowest form found, whatever its form in a real solid, liquid or vapour. Molecules are chosen to fill series, and some have never been made.", "series": ["Splitting the dimer of MMe2(OH), in the gas", "Splitting the dimer of B(OH)Z2, in the gas", "Splitting the dimer of BMe2Z, in the gas"], "method": {"program": "The DFT code, in Gaussian basis sets, with all electrons and scalar relativity (X2C).", "structures": "Shapes, conformers and spins were searched with the learned potential OrbMol-v2. The lowest few of each spin were then relaxed in PBE0-D3(BJ), which also gave the harmonic vibrations. That used x2c-TZVPPall on C and H, and the energies' basis on other atoms.", "energies": "Single points on those structures, each with a search for lower electronic states, in x2c-TZVPPall (quadruple zeta from K on) with added diffuse functions, and with no counterpoise correction. Open shells are unrestricted, and so is a singlet where that lowers it. Each species has the spin that is lowest in ωB97M-V, which is the main method. ωB97M(2) is a double hybrid.", "CCSD(T)": "On restricted Hartree–Fock orbitals, in x2c-TZVPPall, plus MP2's change on going to x2c-QZVPPall with added diffuse functions. Hf to Hg instead have cc-pwCVTZ-PP and cc-pwCVQZ-PP, with core potentials. The valence is correlated, with any shells just under it, and the rest is frozen. It isn't extrapolated to a complete basis.", "thermal_terms": "An ideal gas at 1 bar, of rigid rotors with PBE0-D3(BJ)'s unscaled harmonic vibrations. The entropy of modes under about 100 cm⁻¹ is damped by Grimme's formula. Only one conformer counts, so entropies and free energies of floppy molecules are rough. All the methods share these terms, and the spin–orbit shift.", "charges_and_bond_orders": "Intrinsic charges and spin populations come from the DFT code's own form of intrinsic atomic orbitals, and bond orders are Wiberg–Mayer indices in similar orbitals.", "spin_orbit_coupling": "Only degenerate radicals' first-order lowering is counted, from their PBE0 orbitals, or for a free atom from the DFT code's built-in PBE atom."}, "check_against_measurements": "This reaction counts as unchecked, as the check had too few cases like it. On 20 measured enthalpies of splitting dimers (halides of Li, Na, K, Al, Ga, In, Sn and Fe, and Al2Me6), ωB97M-V is off by a mean of 5 kJ/mol (3.1%), and passes the marks that were set beforehand.", "check_of_the_search": "Of 139 random reactions that were searched again, with 2.5 times the effort and other random starts, 0 of 263 species and 2 of 32 saddles came out over 4 kJ/mol lower. The largest fall in a barrier was 41 kJ/mol (13%). The reaction enthalpies moved by a mean of 0.1 kJ/mol (0.04%). That leaves out 1 whose repeat hadn't ended.", "products_less_reactants": {"enthalpy_at_298_K_kJ_per_mol": {"ωB97M-V": 20.0, "PBE0-D3(BJ)": 20.8, "r²SCAN-D4": 20.7, "ωB97M(2)": 19.4, "CCSD(T)": 20.4}, "agreement": "The 5 values agree on its sign. They span 1 kJ/mol, or 7% of ωB97M-V's.", "its_parts_kJ_per_mol": {"ωB97M-V electronic energy": 26.0, "spin–orbit shift": 0.0, "PBE0-D3(BJ) zero-point energy": -4.0, "heating to 298 K": -2.0}, "PBE0-D3(BJ)_entropy_at_298_K_J_per_mol_K": 141, "ωB97M-V_Gibbs_energy_at_1_bar_kJ_per_mol": {"298 K": -22, "500 K": -54, "700 K": -85}, "D3(BJ)_dispersion's_part_of_PBE0's_value_kJ_per_mol": 7.7}, "ceilings_on_the_rate": {"method": "A rough ceiling, as no path was searched: the equilibrium constant, times the rate at which the two products would rejoin if every collision of hard spheres 5 Å across did so, and at most kT/h. A barrier to rejoining, a change of spin or the need to line up makes the real rate lower, perhaps by powers of ten. It's the forward rate alone, in the high-pressure limit, so a small molecule at a reactor's pressure can be far slower, and a surface far faster. The rates aren't checked against measurements, and an error of 10 kJ/mol changes one 8-fold at 300 °C. The methods share their entropies, whose error can be tenfold too, and isn't in the spread.", "200 °C": "In every method it's at the cap that kT/h sets, 10^13.0 per s, so the energies don't limit it.", "300 °C": "In every method it's at the cap that kT/h sets, 10^13.1 per s, so the energies don't limit it.", "400 °C": "In every method it's at the cap that kT/h sets, 10^13.1 per s, so the energies don't limit it."}, "species": [{"species": "[BMe2(OH)]2", "name": "hydroxydimethylborane dimer", "formula": "C4H14B2O2", "spin": "singlet", "starts_relaxed": {"by the learned potential": 64, "by DFT, until clearly higher": 5}, "in_PBE0-D3(BJ)": {"bonds_to_the_centre": [{"ligand": "Me", "count": 3, "distances_Å": {"B–C": 1.565}, "bond_order": 1.01, "relaxed_force_constant_N_per_m": 379, "ligand's_intrinsic_charge_e": -0.13}, {"ligand": "OH", "count": 1, "distances_Å": {"B–O": 1.373}, "bond_order": 1.18, "relaxed_force_constant_N_per_m": 589, "ligand's_intrinsic_charge_e": -0.17}, {"ligand": "Me", "count": 1, "distances_Å": {"B–C": 1.58}, "bond_order": 0.99, "relaxed_force_constant_N_per_m": 353, "ligand's_intrinsic_charge_e": -0.18}, {"ligand": "OH", "count": 1, "distances_Å": {"B–O": 1.357}, "bond_order": 1.25, "relaxed_force_constant_N_per_m": 639, "ligand's_intrinsic_charge_e": -0.21}], "angles_degrees": {"C–B–C": [123], "C–B–O": [117, 120]}, "distance_between_the_centres_Å": 4.443, "bond_order_between_the_centres": 0.0, "centre's_charge_e": {"intrinsic": 0.5, "Bader": 2.13}, "dipole_moment_D": 3.44, "highest_filled_level_eV": -7.88, "orbital_gap_eV": 7.4, "zero_point_energy_kJ_per_mol": 488.8, "entropy_at_298_K_J_per_mol_K": 482, "strongest_harmonic_infrared_bands_[cm⁻¹,km/mol]": [[1249, 140], [1353, 499], [1366, 138], [1382, 228], [3707, 603]], "atoms_Å": "B 0.000 0.000 0.000; C -0.005 0.054 -1.564; H 0.078 1.074 -1.944; H -0.878 -0.425 -2.009; H 0.879 -0.480 -1.933; C 0.846 0.981 0.887; H 0.903 0.708 1.944; H 1.864 1.081 0.504; H 0.409 1.984 0.830; O -0.776 -0.970 0.583; H -0.723 -0.981 1.541; B -1.861 -3.699 -1.612; C -2.775 -4.684 -2.429; H -2.430 -4.797 -3.460; H -3.823 -4.381 -2.438; H -2.720 -5.685 -1.987; C -0.286 -3.791 -1.687; H 0.060 -4.828 -1.686; H 0.049 -3.365 -2.640; H 0.230 -3.251 -0.890; O -2.480 -2.762 -0.849; H -1.874 -2.190 -0.357"}}, {"species": "BMe2(OH)", "name": "hydroxydimethylborane", "formula": "C2H7BO", "spin": "singlet", "starts_relaxed": {"by the learned potential": 24, "by DFT, until clearly higher": 1}, "in_PBE0-D3(BJ)": {"bonds_to_the_centre": [{"ligand": "Me", "count": 2, "distances_Å": {"B–C": 1.569}, "bond_order": 1.0, "relaxed_force_constant_N_per_m": 374, "ligand's_intrinsic_charge_e": -0.15}, {"ligand": "OH", "count": 1, "distances_Å": {"B–O": 1.365}, "bond_order": 1.22, "relaxed_force_constant_N_per_m": 620, "ligand's_intrinsic_charge_e": -0.19}], "angles_degrees": {"C–B–C": [122], "C–B–O": [117, 121]}, "centre's_charge_e": {"intrinsic": 0.5, "Bader": 2.13}, "dipole_moment_D": 1.38, "highest_filled_level_eV": -8.43, "orbital_gap_eV": 8.13, "zero_point_energy_kJ_per_mol": 242.4, "entropy_at_298_K_J_per_mol_K": 312, "strongest_harmonic_infrared_bands_[cm⁻¹,km/mol]": [[612, 69], [994, 97], [1235, 78], [1356, 221], [1367, 208]], "atoms_Å": "B 0.000 0.000 0.000; C 0.692 -0.928 -1.059; H 0.005 -1.689 -1.439; H 1.509 -1.479 -0.580; H 1.110 -0.375 -1.900; C -0.888 -0.577 1.166; H -1.169 0.155 1.928; H -1.814 -0.988 0.748; H -0.393 -1.415 1.666; O 0.201 1.343 -0.131; H -0.232 1.853 0.555"}}], "notes_on_the_results": {"remarks": ["The lowest dimer found is a loose pair, with no bonded bridge."]}, "run_times": ["search over shapes, conformers and spins, with the learned potential OrbMol-v2, 2 runs (11 to 22 atoms): 33 to 213 s each on 4 vCPUs (AMD EPYC).", "PBE0-D3(BJ) relaxations and vibrations, in the DFT code (22 atoms): 265 s on 8 vCPUs (AMD EPYC).", "single points in four functionals, with PBE0's charges and bond orders, in the DFT code (22 atoms): 127 s on 8 vCPUs (AMD EPYC).", "PBE0-D3(BJ) relaxations and vibrations, in the DFT code (11 atoms): 60 s on 4 vCPUs (AMD EPYC).", "single points in four functionals, with PBE0's charges and bond orders, in the DFT code (11 atoms): 47 s on 4 vCPUs (AMD EPYC).", "CCSD(T) in a triple-zeta basis, and MP2 in a quadruple-zeta one, in the DFT code (22 atoms): 464 s on 16 vCPUs (AMD EPYC).", "CCSD(T) in a triple-zeta basis, and MP2 in a quadruple-zeta one, in the DFT code (11 atoms): 28 s on 8 vCPUs (AMD EPYC)."]}